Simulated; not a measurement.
{"series": "Permittivity and gap: rutile TiO₂ with 2 Al for Ti and 1 O vacancy in 16 formula units, in the lowest arrangement found, as a (001) film under biaxial strain", "what_changes": "the strain", "about": "These values are gathered from the members' own records, and the series may have further members that aren't given here. A pair of members is compared in the methods that have both. The methods disagree on it if two put it in opposite orders, each by more than any stated margin, and it's otherwise too close to tell if one is within that margin. Signs are counted likewise. A percentage is null where the mean size is within the margin. Agreement between methods doesn't show that they're right.", "quantities": [{"quantity": "1000 over the static permittivity normal to the film", "methods_and_checks": ["DFT in VASP at 0 K, in small ordered cells, from structures that the learned potential PET-MAD proposed. Each functional has its own relaxations. A ferroelectric cell's permittivity is that of one frozen domain. So a dopant or strain that makes it more polar can lower it here, and yet raise it at room temperature, by bringing the Curie point nearer. No such permittivity has a check against measurements. Of the checks against measurements that bear on such cells, r²SCAN+rVV10 passed 1 and missed 4, as the members' records say. It missed the check of changes with doping and alloying. A doped cell is one arrangement in one shape of cell, either of which can decide the sign of a change. Undoped rutile TiO₂ is much too soft here. Its permittivity in r²SCAN+rVV10 is about 270 along a and 440 along c, against a measured 90 and 167 at room temperature, and 115 and 251 at 4 K (Samara and Peercy). So it probably turns polar too readily with strain or dopants. In PBEsol even the stress-free crystal distorts, by its vibration at (½, ½, ¼), which the real one doesn't."]}, {"quantity": "1000 over the mean static permittivity", "methods_and_checks": ["DFT in VASP at 0 K, in small ordered cells, from structures that the learned potential PET-MAD proposed. Each functional has its own relaxations. A ferroelectric cell's permittivity is that of one frozen domain. So a dopant or strain that makes it more polar can lower it here, and yet raise it at room temperature, by bringing the Curie point nearer. No such permittivity has a check against measurements. Of the checks against measurements that bear on such cells, r²SCAN+rVV10 passed 1 and missed 4, as the members' records say. It missed the check of changes with doping and alloying. A doped cell is one arrangement in one shape of cell, either of which can decide the sign of a change. Undoped rutile TiO₂ is much too soft here. Its permittivity in r²SCAN+rVV10 is about 270 along a and 440 along c, against a measured 90 and 167 at room temperature, and 115 and 251 at 4 K (Samara and Peercy). So it probably turns polar too readily with strain or dopants. In PBEsol even the stress-free crystal distorts, by its vibration at (½, ½, ¼), which the real one doesn't."]}, {"quantity": "the permittivity between fields of ±1 MV/cm normal to the film", "methods_and_checks": ["DFT in VASP at 0 K, in small ordered cells, from structures that the learned potential PET-MAD proposed. Each functional has its own relaxations. Of the checks against measurements that bear on such cells, r²SCAN+rVV10 passed none and missed 1, as the members' records say. A doped cell is one arrangement in one shape of cell, either of which can decide the sign of a change."]}, {"quantity": "the gap, in eV", "methods_and_checks": ["DFT in VASP at 0 K, in small ordered cells, from structures that the learned potential PET-MAD proposed. Each functional has its own relaxations, but for the hybrids and any G₀W₀, which are on the r²SCAN+rVV10 structures. Of the checks against measurements that bear on such cells, HSE06 passed 1 and missed none, as the members' records say. A doped cell is one arrangement in one shape of cell, either of which can decide the sign of a change."], "agreement": {"margin": 0.02, "all methods": {"on_each_pair's_order": {"agree": 1, "disagree": 3, "too_close_to_tell": 6}}}}]}